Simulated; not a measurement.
{"formula": "Ca2Co3Ge5", "space_group": "C2/c", "property": "magnetic ground state among collinear orders", "method": {"name": "r²SCAN", "program": "dft", "known_error": "On metals of V to Ni other than oxides and halides in our tests, it told rightly whether a magnet has a net moment or is an antiferromagnet in 82 of 96, made strong magnets' net moments 14% too large on average, and gave moments to 13 of 22 that have no magnetic order. Its competing phases and elements may have used any of our builds. Put on one zero, their energies agreed within 0.13 meV per atom in nine of ten, but about one magnetic run in fifty ended in another state."}, "notes": ["The moments are spins alone, and a site's is that within a sphere whose radius is about 0.4 of its atom's shortest bond.", "A label such as Co1 counts that element's sites, in the structure's order.", "r²SCAN puts the magnetic metals Cr, Fe and Co too low in energy beside many of their compounds, so one that has been made can seem unstable, most of all where that element is among its competing phases.", "Plain r²SCAN's moments in the antiferromagnetic metals that we tested were about right where the measured ones are large, but 1 to 2 μB too high where those are about 2 μB or less. Plain r²SCAN also gives moments, small or large, to many metals that have no magnetic order."], "caution": "Some of these results are doubtful; see the notes after them.", "values": {"magnetic_order": "antiferromagnetic", "kind_of_order_is_decided_in_this_method": false, "net_moment_μB_per_formula_unit": 0.0, "site_moments_μB": {"Co1": [1.03, -1.03], "Co2": [0.28, -0.28, 0.03, -0.03]}, "list_of_orders": [{"order": "parallel spins", "energy_meV_per_magnetic_atom": 0}, {"order": "the ground state's order (spins opposed in none of the Co1–Co1 pairs at 2.84 Å and half at 7.55 Å)", "energy_meV_per_magnetic_atom": 1.8}, {"order": "spins opposed in none of the Co1–Co1 pairs at 2.84 Å and all at 7.55 Å", "energy_meV_per_magnetic_atom": 13.7}, {"order": "spins opposed in all of the Co1–Co1 pairs at 2.84 Å and none at 7.55 Å", "energy_meV_per_magnetic_atom": 28}]}, "structure": {"cell": {"a": 10.962, "b": 12.039, "c": 5.676, "beta": 119.28}, "sites": [["Ca", "8f", 0.2341, 0.1397, 0.2389], ["Co", "4e", 0, 0.5075, 0.25], ["Co", "8f", 0.0935, 0.1389, 0.6155], ["Ge", "4e", 0, 0.0065, 0.25], ["Ge", "4e", 0, 0.2714, 0.25], ["Ge", "4e", 0, 0.7169, 0.25], ["Ge", "8f", 0.169, 0.409, 0.1734]], "relaxed_in": "r²SCAN", "starting_structure": "a calculated one from the Alexandria database"}, "ground_state": {"method": "r²SCAN", "program": "dft", "energy_above_hull_meV_per_atom": 30}, "notes_on_the_results": {"notes": ["By their coarse meshes of k-points, the list's energies can be several meV off.", "The magnetic order is undecided, since the lowest states are too close to rank with confidence. One of them has a net moment of 0.9 μB per formula unit, and the values are for another. Spins are parallel out to 5.68 Å, and opposed in half of the Co1–Co1 pairs at 7.55 Å and in half at 7.83 Å. That leaves out the Co atoms with smaller moments. The spins form alternating (110) layers, 7.5 Å apart.", "This is the lowest state found from ten collinear starts. The list's distances and energies, per magnetic atom, are from rougher runs with fewer k-points, on the structure relaxed from parallel spins. With the full k-points, and relaxed only where that promised a gain, this state lies 1.0 meV per magnetic atom below parallel spins. Relaxing this order promised next to no gain, so its structure is the one to which the parallel start relaxed. The list leaves out further states, from +30 up. The atoms that count as magnetic here are 1/3 of the Co."]}}